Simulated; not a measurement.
{"formula": "In4Se3", "space_group": "Pnnm", "property": "Seebeck coefficient against doping and temperature", "of": {"carriers": "holes"}, "method": {"name": "Boltzmann equation at a constant relaxation time, on HSE06's bands with spin–orbit coupling, as our own script fitted them to its levels and r²SCAN's", "program": "The DFT code and BoltzTraP2 26.3.1", "known_error": "In our tests on 16 doped crystals with gaps under 1 eV in r²SCAN, it missed 66 measured coefficients by 20 μV/K in the median, and nine in ten by under 70. Our checks add no k-points between the lines that a note describes, so a value can occasionally be off by several times what they show, above all where many bands cross near an edge, as in a supercell."}, "notes": ["Each mass is that of one parabolic band with as many holes and the same conductivity or Seebeck coefficient. Those are of the holes alone, and count the undoped crystal's own among them.", "The values without an axis are for grains of all orientations side by side.", "While one sign of carrier conducts, the coefficient depends on how the relaxation time changes with energy, and not on its length. The second set of values has scattering in proportion to the density of states, which in doped crystals missed measurements by more, nearly always falling short, and sometimes had the wrong sign.", "The highest power factor is sought among the dopings of 10¹⁷ to 10²¹ per cm³ that give the coefficient the carriers' own sign, and leave the Fermi level within 0.5 eV of the gap.", "Doping only moves the Fermi level in the static crystal's bands, which is crude at 10²¹ per cm³. Phonon drag and polarons are left out, and whether the crystal can be so doped or so heated isn't calculated."], "caution": "Some of these results are doubtful; see the notes after them.", "values": {"net_doping_per_cm3": [1e+18, 1e+19, 1e+20, 1e+21], "seebeck_coefficient_microvolt_per_K": {"300 K": [369, 176, 42, 8], "600 K": [445, 254, 96, 40], "900 K": [158, 314, 152, 72]}, "seebeck_coefficient_with_scattering_by_density_of_states_microvolt_per_K": {"300 K": [338, 144, -5, -24], "600 K": [390, 203, 22, -61], "900 K": [-91, 234, 65, -60]}, "seebeck_coefficient_by_axis_microvolt_per_K": {"a": {"300 K": [373, 181, 54, 10], "600 K": [455, 267, 112, 61], "900 K": [79, 330, 174, 102]}, "b": {"300 K": [365, 172, 30, -22], "600 K": [435, 242, 74, -2], "900 K": [248, 294, 120, 25]}, "c": {"300 K": [395, 202, 74, 31], "600 K": [488, 305, 153, 61], "900 K": [12, 373, 216, 93]}}, "conductivity_over_relaxation_time_1e18_per_ohm_m_s": {"300 K": [0.11, 1.1, 7.3, 19], "600 K": [0.09, 0.87, 6.1, 18], "900 K": [0.12, 0.62, 4.7, 17]}, "conductivity_over_relaxation_time_by_axis_1e18_per_ohm_m_s": {"a": {"300 K": [0.061, 0.61, 4.8, 15], "600 K": [0.055, 0.53, 4.2, 15], "900 K": [0.086, 0.41, 3.3, 16]}, "b": {"300 K": [0.23, 2.3, 14, 18], "600 K": [0.18, 1.8, 11, 18], "900 K": [0.19, 1.2, 8.0, 18]}, "c": {"300 K": [0.028, 0.3, 3.3, 23], "600 K": [0.031, 0.31, 3.2, 21], "900 K": [0.07, 0.29, 2.8, 18]}}, "undoped_seebeck_coefficient_microvolt_per_K": {"300 K": -242, "600 K": -163, "900 K": -187}, "undoped_seebeck_coefficient_with_scattering_by_density_of_states_microvolt_per_K": {"300 K": -701, "600 K": -395, "900 K": -301}, "undoped_seebeck_coefficient_by_axis_microvolt_per_K": {"a": {"300 K": -510, "600 K": -295, "900 K": -255}, "b": {"300 K": null, "600 K": null, "900 K": -74}, "c": {"300 K": -802, "600 K": -414, "900 K": -304}}, "undoped_conductivity_over_relaxation_time_1e18_per_ohm_m_s": {"300 K": 1.3e-05, "600 K": 0.0099, "900 K": 0.12}, "undoped_conductivity_over_relaxation_time_by_axis_1e18_per_ohm_m_s": {"a": {"300 K": 1.1e-05, "600 K": 0.0083, "900 K": 0.1}, "b": {"300 K": 2e-05, "600 K": 0.014, "900 K": 0.16}, "c": {"300 K": 9.1e-06, "600 K": 0.0073, "900 K": 0.094}}, "undoped_carriers_of_each_sign_per_cm3": {"300 K": 47000000000000.0, "600 K": 3.9e+16, "900 K": 5.4e+17}, "fermi_level_below_the_valence_band_top_eV": {"300 K": [-0.05, 0.02, 0.18, 0.41], "600 K": [-0.16, -0.03, 0.15, 0.4], "900 K": [-0.28, -0.12, 0.09, 0.37]}, "conductivity_mass_in_electron_masses": {"300 K": [0.26, 0.27, 0.39, 1.5], "600 K": [0.31, 0.32, 0.46, 1.6], "900 K": [0.44, 0.46, 0.6, 1.6]}, "seebeck_mass_in_electron_masses": {"300 K": [0.38, 0.36, 0.31, null], "600 K": [0.35, 0.35, 0.37, 0.67], "900 K": [0.4, 0.4, 0.45, 0.83]}, "highest_power_factor_over_relaxation_time_1e10_W_per_m_K2_s": {"300 K": 3.3, "600 K": 6.8, "900 K": 11}, "doping_at_that_power_factor_per_cm3": {"300 K": 1e+19, "600 K": 3e+19, "900 K": 9e+19}, "seebeck_coefficient_at_that_power_factor_microvolt_per_K": {"300 K": 161, "600 K": 164, "900 K": 156}, "gap_of_these_bands_eV": 0.59}, "structure": {"cell": {"a": 12.369, "b": 15.302, "c": 4.099}, "sites": [["In", "4g", 0.0251, 0.1865, 0], ["In", "4g", 0.1048, 0.4253, 0], ["In", "4g", 0.1434, 0.0327, 0], ["In", "4g", 0.1607, 0.7099, 0], ["Se", "4g", 0.3432, 0.4241, 0], ["Se", "4g", 0.3484, 0.0957, 0], ["Se", "4g", 0.3609, 0.7704, 0]], "relaxed_in": "r²SCAN+rVV10", "starting_structure": "a calculated one from the Materials Project"}, "ground_state": {"method": "r²SCAN+rVV10", "program": "dft", "energy_above_hull_meV_per_atom": 9, "magnetic_order": "none"}, "notes_on_the_results": {"notes": ["The bands are r²SCAN's, corrected by a fit to HSE06's own levels at 34 k-points. Near the edges the fit misses a point that is left out of it by about 3 meV, on average.", "The bands have a gap of 0.59 eV, against a gap of 0.42 eV in r²SCAN with spin–orbit coupling. HSE06 was made self-consistent on a thin k-mesh, which can widen a narrow gap by about 0.05 eV.", "The sums count the calculated bands' states within 1.2 eV of the band edges, with BoltzTraP2's limit on the Fermi function's argument (fd._FD_XMAX) set to 60. For the second set, our script finds the mean squared velocity at each energy in bins of 0.005 meV, on up to eight randomly shifted k-meshes.", "BoltzTraP2 interpolated the bands from 509 k-points that symmetry leaves distinct, and misses further points near the edges by about 3 meV. The crystal's lattice planes lie up to 15.3 Å apart, so each k-point near a band edge was put on a line of 16 across the zone, at right angles to those planes. As a check, the sums were repeated with lines of half as many, and with a Fourier series that is smoother from one line to the next, each time with other random shifts. That changes the given tables of Seebeck coefficients and conductivities by 5% or less, with a coefficient's size taken as at least 86 μV/K and at most 500. Any that it changes by over 5%, or doesn't give, is null, as is an axis's coefficient wherever its conductivity is. So is any mass or power factor that rests on one, or itself changes by over 10%, or whose best doping isn't settled. A Seebeck mass is also null where the coefficient is under 10 μV/K in size.", "The undoped crystal's own electrons and holes change the coefficient by 10 μV/K or more up to 10¹⁸ per cm³ at 900 K, and the second set's often at heavier doping and lower temperature too. Those values hang on the gap, and on giving electrons and holes the same relaxation time.", "The undoped values hang on the gap, and the coefficient above all on the assumption that electrons and holes have the same relaxation time. At 300 and 600 K they hold only for a perfect crystal, since a real one's defects can outnumber so few carriers.", "The remaining notes are on the crystal's structure and ground state.", "In r²SCAN+rVV10, a gap as narrow as this crystal's is often half the real one, or less."]}, "run_times": {"this_property": ["r²SCAN single point (28 atoms, 12 k-points): 23 s on 4 vCPUs (AMD EPYC).", "r²SCAN single point (28 atoms, 60 k-points): 19 s on 16 vCPUs (AMD EPYC).", "r²SCAN single point with band energies, 4 runs (28 atoms, 32 k-points): from 16 s (bands at 7 k-points) to 42 s (bands at 70 k-points) on 16 vCPUs (AMD EPYC), summing to 95 s.", "r²SCAN+SOC single point with band energies, 17 runs (28 atoms, 24 k-points): from 49 s (bands at 4 k-points) to 7.9 min (bands at 38 k-points) on 16 vCPUs, summing to 51 min.", "Gaussian-process model of a hybrid's correction to the bands, 3 runs: 1 to 2 s each on 4 vCPUs (AMD EPYC), summing to 5 s.", "HSE06+SOC single point with band energies, 5 runs (28 atoms, 6 k-points, bands at 6 k-points, light settings): 4.1 to 13 min each on 32 vCPUs, summing to 45 min.", "BoltzTraP2, band interpolation and Boltzmann transport, 3 runs (28 atoms, 15 bands): from 14 s (509 irreducible k-points) to 17 s (383 irreducible k-points) on 4 vCPUs (AMD EPYC), summing to 48 s.", "Together these used 38 vCPU-hours."]}}